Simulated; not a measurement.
{"formula": "Fe2NiIr5", "space_group": "I4/mmm", "property": "relaxed structure and formation energy", "method": {"name": "r²SCAN", "program": "dft", "known_error": "On magnetic metals in our tests, it missed measured formation enthalpies by 0.08 eV per atom and volumes by 2% on average. Its competing phases and elements may have used any of our builds. Put on one zero, their energies agreed within 0.13 meV per atom in nine of ten, but about one magnetic run in fifty ended in another state."}, "notes": ["A learned potential took the relaxation's first steps, and DFT finished it. No distortion of lower symmetry was looked for, except any that an order of spins or orbitals brings, so the crystal may be unstable against one.", "The values with spin–orbit coupling rest on a further run, with no atom moved and the spins started along c. All the others leave it out.", "The hull is built from a list of measured and predicted phases of these elements, in the same method. Most of those were relaxed by a learned potential and then loosely by DFT, which in a few left the potential's cell as it was.", "In our tests the cohesive energies of 22 transition metals missed by 0.4 eV per atom on average, and a compound carries its elements' errors in proportion.", "The states at the Fermi level are averaged over about 0.1 eV.", "A label such as Ir1 counts that element's sites, in the structure's order.", "The formation energy is relative to ferromagnetic bcc Fe, ferromagnetic fcc Ni and fcc Ir.", "Our list of phases has no other structure of this formula, so none was compared.", "r²SCAN puts the magnetic metals Cr, Fe and Co too low in energy beside many of their compounds, so one that has been made can seem unstable, most of all where that element is among its competing phases. In our tests, the formation energies of CoSb, Co₂P, Zr₂Co, HfCo₂, FeGe, FeSi and Cr₃Si lay about 0.1 to 0.2 eV per atom above measured ones, but those of Pt's alloys with Cr or Fe (CrPt₃, FePt, FePt₃ and Fe₃Pt) lay about as far below.", "r²SCAN can give a metal moments that are too large, or that the real one lacks, and can choose the wrong order."], "values": {"formation_energy_eV_per_atom": -0.075, "energy_above_hull_meV_per_atom": 42, "cohesive_energy_eV_per_atom": 6.28, "band_gap_eV": 0.0, "states_at_fermi_level_per_eV_per_atom": 0.8, "unenhanced_sommerfeld_coefficient_mJ_per_K2_per_mol_of_atoms": 1.88, "density_g_per_cm3": 17.56, "volume_Å3_per_atom": 13.38, "magnetic_order": "antiferromagnetic", "kind_of_order_is_decided_in_this_method": true, "net_moment_μB_per_formula_unit": 0.0, "formation_energy_with_spin_orbit_eV_per_atom": -0.082, "band_gap_with_spin_orbit_eV": 0.0, "states_at_fermi_level_with_spin_orbit_per_eV_per_atom": 0.8, "dimensions_of_bonding": 3, "is_polar": false, "nearest_neighbours_Å": {"Fe–Ir": 2.65, "Ir–Ir": 2.65, "Ni–Ir": 2.65}, "neighbours": {"Fe": "10 Ir (8 at 2.65 and 2 at 2.69 Å) and 2 Ni at 2.69 Å [cuboctahedron]", "Ni": "8 Ir at 2.65 Å and 4 Fe at 2.69 Å [cuboctahedron]", "Ir1": "8 Ir at 2.65 Å and 4 Fe at 2.69 Å [cuboctahedron]", "Ir2": "4 Fe at 2.65 Å, 2 Ni at 2.65 Å and 6 Ir (2 at 2.65 and 4 at 2.69 Å) [cuboctahedron]"}, "shortest_distances_of_other_pairs_Å": {"Fe–Fe": 3.7}, "lowest_mixture_of_other_formulas": [{"formula": "FeIr7", "space_group": "Fm-3m", "share_of_atoms": 0.556, "formation_energy_eV_per_atom": -0.071, "structure_is_from": "Alexandria"}, {"formula": "FeIr", "space_group": "Pm-3m", "share_of_atoms": 0.278, "formation_energy_eV_per_atom": -0.2, "structure_is_by_analogy": true}, {"formula": "FeNi3", "space_group": "Pm-3m", "share_of_atoms": 0.167, "formation_energy_eV_per_atom": -0.13, "structure_is_from": "the Materials Project"}], "energy_above_that_mixture_meV_per_atom": 42}, "structure": {"cell": {"a": 5.381, "c": 7.392}, "sites": [["Fe", "4c", 0, 0.5, 0], ["Ni", "2a", 0, 0, 0], ["Ir", "2b", 0, 0, 0.5], ["Ir", "8f", 0.25, 0.25, 0.25]], "relaxed_in": "r²SCAN", "before_relaxation": {"source": "a calculated one from the Alexandria database", "space_group": "I4/mmm", "cell": {"a": 5.382, "c": 7.521}, "sites": [["Fe", "4c", 0, 0.5, 0], ["Ni", "2a", 0, 0, 0], ["Ir", "2b", 0, 0, 0.5], ["Ir", "8f", 0.25, 0.25, 0.25]]}}, "run_times": {"relaxation_and_ground_state": ["The learned potential PET-OMat, first guess at the structure, which DFT may not use (8 atoms): 8 s on 4 vCPUs (AMD EPYC).", "r²SCAN single point, 8 runs: from 10 s (8 atoms, 5×5×5 k-mesh, spin-polarised) to 41 s (16 atoms, 216 k-points, spin-polarised, light settings) on 4 vCPUs (AMD EPYC), summing to 3.0 min.", "r²SCAN single point, 3 runs (16 atoms, spin-polarised): from 15 s (216 k-points, light settings) to 20 s (400 k-points) on 16 vCPUs (AMD EPYC), summing to 51 s.", "r²SCAN relaxation, 5 runs (spin-polarised): from 10 s (8 atoms, 7×7×7 k-mesh, 5 steps) to 27 s (16 atoms, 245 k-points, 5 steps) on 16 vCPUs (AMD EPYC), summing to 95 s.", "r²SCAN single point with band energies (16 atoms, 400 k-points, bands at 123 k-points, spin-polarised): 27 s on 16 vCPUs (AMD EPYC).", "r²SCAN single point with density of states (16 atoms, 108 k-points, 864-point k-mesh for the density of states, spin-polarised): 17 s on 16 vCPUs (AMD EPYC).", "r²SCAN+SOC single point with density of states (16 atoms, 108 k-points, 864-point k-mesh for the density of states): 62 s on 16 vCPUs (AMD EPYC).", "Together these used 80 vCPU-minutes."]}}